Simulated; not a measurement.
{"formula": "TaPt9Cu2", "space_group": "P4/mmm", "property": "electric field gradients and quadrupole couplings", "method": {"name": "r²SCAN", "program": "our DFT code", "known_error": "In our tests on 74 crystals, 83 quadrupole couplings of various elements lay typically 10% from the measured ones, and within 25% four times in five, though small ones can be far off."}, "notes": ["The gradients are for atoms at rest. Vzz is the tensor's principal value of largest size. A coupling is the size of eQVzz/h, for the isotope's tabulated quadrupole moment Q (Stone, IAEA, INDC(NDS)-0833, 2021). A site's number counts its element's sites in the structure's order. The gradients are calculated with harder PAW data than usual, which can change the gradients at elements other than Pt by about a tenth.", "Spin–orbit coupling is left out, which can move the gradients at and beside Ta and Pt. In our tests it moved some heavy elements' by next to nothing, and Bi's in Bi₂Se₃ by over half."], "caution": "Some of these results are doubtful; see the notes after them.", "values": {"sites": {"Ta": {"Vzz_1e21_V_per_m2": -3.01, "asymmetry": 0.0, "isotope": "181Ta", "quadrupole_coupling_size_MHz": 231, "highest_NQR_line_MHz": 49.5}, "Cu": {"Vzz_1e21_V_per_m2": null}}}, "structure": {"cell": {"a": 3.914, "c": 11.614}, "sites": [["Ta", "1a", 0, 0, 0], ["Pt", "1c", 0.5, 0.5, 0], ["Pt", "2e", 0, 0.5, 0.5], ["Pt", "2h", 0.5, 0.5, 0.3345], ["Pt", "4i", 0, 0.5, 0.1679], ["Cu", "2g", 0, 0, 0.3399]], "relaxed_in": "r²SCAN", "starting_structure": "a calculated one from the Alexandria database"}, "ground_state": {"method": "r²SCAN", "program": "our DFT code", "energy_above_hull_meV_per_atom": 26, "magnetic_order": "none"}, "notes_on_the_results": {"notes": ["In 10²¹ V/m², Vzz comes out as +0.36 (asymmetry 0.00) at Cu. That isn't given as a value, since it changes much with the k-points.", "At Pt2, a coarser mesh of k-points changes the gradient by 18%.", "At Pt3, a coarser mesh of k-points changes the gradient by 14%.", "By Löwdin's projections, Pt1's d orbitals hold 8.92 electrons, and dxy + dx²−y² − (dxz + dyz)/2 − dz² is −0.05, with z along the axis of Vzz; Pt2's d orbitals hold 9.00 electrons, and dxy + dx²−y² − (dxz + dyz)/2 − dz² is −0.05, with z along the axis of Vzz; Pt4's d orbitals hold 8.94 electrons, and dxy + dx²−y² − (dxz + dyz)/2 − dz² is +0.02, with z along the axis of Vzz. These counts move charge from anions to cations, so they compare only between sites with like neighbours, and to about 0.03 electron. A positive imbalance makes Vzz more positive, but uneven p orbitals, which aren't counted, often outweigh it.", "The gradient at Pt1, Pt2, Pt3 and Pt4 is what is left of large parts that cancel. In our repeats of gradients over 0.3 × 10²¹ V/m² that passed our other checks, our DFT code's and VASP's sizes differed by over a quarter at 3 of 36 sites of Pd and 12 of 55 of Pt.", "At Ta, a coarser mesh of k-points may change the gradient by up to a quarter, or by 0.04 × 10²¹ V/m² where it is small."]}, "run_times": {"this_property": ["Our DFT code, r²SCAN single point with electric field gradients (12 atoms, 1,024 k-points, 800 eV cutoff): 40 s on 16 vCPUs (AMD EPYC).", "Our DFT code, r²SCAN single point with electric field gradients (12 atoms, 486 k-points, 800 eV cutoff): 76 s on 4 vCPUs (Intel Xeon).", "Our DFT code, r²SCAN single point (12 atoms, 486 k-points): 42 s on 4 vCPUs (Intel Xeon).", "Together these used 19 vCPU-minutes."]}}